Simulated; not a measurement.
{"series": "On GaF₃(01-12) at its fivefold site, one Ga atom takes one NMe₂ after another", "what_changes": "their number", "about": "These values are gathered from the members' own records, and the series may have further members that aren't given here. A pair of members is compared in the methods that have both. The methods disagree on it if two put it in opposite orders, each by more than any stated margin, and it's otherwise too close to tell if one is within that margin. Signs are counted likewise. A percentage is null where the mean size is within the margin. Agreement between methods doesn't show that they're right.", "quantities": [{"quantity": "the energy to take up the last ligand from its acid, in eV", "methods_and_checks": ["A model of a step in thermal atomic layer etching. Materials and reagents are varied systematically, so this pair needn't be a known or workable etch. Each value is the energy of its equation's right side less the left, so a large positive one is a very unfavourable step. What isn't in square brackets is a gas. Each gas is the one written molecule, though some would condense or form dimers, as those of Al and Ga do strongly. Plane-wave PAW DFT, with no zero-point terms. Learned potentials proposed the structures, r²SCAN+rVV10 converged them, and any other method is a single point on those. RPBE has no dispersion term, so can put a state that dispersion binds, as it does a large adsorbed molecule, far too high. This sort missed our check against the temperatures at which chlorosilanes and TiCl₄ begin to etch fluoride powders, which tests only an order. Over 17 cases, the energy of an atom's whole removal from one flat face in r²SCAN+rVV10 put 28 of 38 like pairs (74%) in the measured order, where the mark was 75% and chance gives 50%. Those cases rest on seven slabs, and no other ligand or sort of surface was tested. With two or more ligands on the atom, one search alone can miss a far lower form. "], "members": [{"member": "1", "note": "[surface] + HNMe₂ → [Ga with 1 NMe₂] + HF. NMe₂ is dimethylamide.", "r²SCAN+rVV10": 0.2, "HSE06-D3(BJ)": 0.25, "rev-vdW-DF2": 0.15, "RPBE": 0.94, "ωB97M-V": 0.15}, {"member": "2", "note": "[Ga with 1 NMe₂] + HNMe₂ → [Ga with 2 NMe₂] + HF. With 2 NMe₂, the Ga atom has moved 3.9 Å from its site, and is already partly removed. NMe₂ is dimethylamide. By a learned potential, the surface with 2 NMe₂ on its Ga atom and 2 F fewer is metastable by about 2.4 eV.", "r²SCAN+rVV10": 0.62, "HSE06-D3(BJ)": 0.46, "rev-vdW-DF2": 0.29, "RPBE": 0.68, "ωB97M-V": 0.49}, {"member": "3", "note": "[Ga with 2 NMe₂] + HNMe₂ → [Ga with 3 NMe₂] + HF. With 2 NMe₂, the Ga atom has moved 3.9 Å from its site, and is already partly removed. With 3 NMe₂, the Ga atom has moved 3.8 Å from its site, and is already partly removed. NMe₂ is dimethylamide. By a learned potential, the surface with 2 NMe₂ on its Ga atom and 2 F fewer is metastable by about 2.4 eV.", "r²SCAN+rVV10": 0.33, "HSE06-D3(BJ)": 0.3, "rev-vdW-DF2": 0.28, "RPBE": 1.11, "ωB97M-V": 0.23}], "agreement": {"margin": 0.03, "all methods but RPBE": {"on_each_member's_sign": {"agree": 3, "disagree": 0}, "on_each_pair's_order": {"agree": 2, "disagree": 0, "too_close_to_tell": 1}}, "all methods": {"on_each_member's_sign": {"agree": 3, "disagree": 0}, "on_each_pair's_order": {"agree": 1, "disagree": 2}}, "HSE06-D3(BJ) against r²SCAN+rVV10": {"on_each_member's_sign": {"agree": 3, "disagree": 0}, "on_each_pair's_order": {"agree": 3, "disagree": 0}, "mean_difference": -0.0467, "mean_absolute_difference_as_percent_of_the_mean_size": 20.9, "mean_absolute_difference_in_changes_between_members_as_percent_of_their_mean_size": 50.0}, "rev-vdW-DF2 against r²SCAN+rVV10": {"on_each_member's_sign": {"agree": 3, "disagree": 0}, "on_each_pair's_order": {"agree": 2, "disagree": 0, "too_close_to_tell": 1}, "mean_difference": -0.143, "mean_absolute_difference_as_percent_of_the_mean_size": 37.4, "mean_absolute_difference_in_changes_between_members_as_percent_of_their_mean_size": 66.7}, "ωB97M-V against r²SCAN+rVV10": {"on_each_member's_sign": {"agree": 3, "disagree": 0}, "on_each_pair's_order": {"agree": 3, "disagree": 0}, "mean_difference": -0.0933, "mean_absolute_difference_as_percent_of_the_mean_size": 24.3, "mean_absolute_difference_in_changes_between_members_as_percent_of_their_mean_size": 19.0}, "RPBE against r²SCAN+rVV10": {"on_each_member's_sign": {"agree": 3, "disagree": 0}, "on_each_pair's_order": {"agree": 1, "disagree": 2}, "mean_difference": 0.527, "mean_absolute_difference_as_percent_of_the_mean_size": 137.4, "mean_absolute_difference_in_changes_between_members_as_percent_of_their_mean_size": 171.4}}}, {"quantity": "the energy for the atom to leave with its ligands, in eV", "methods_and_checks": ["A model of a step in thermal atomic layer etching. Materials and reagents are varied systematically, so this pair needn't be a known or workable etch. Each value is the energy of its equation's right side less the left, so a large positive one is a very unfavourable step. What isn't in square brackets is a gas. Each gas is the one written molecule, though some would condense or form dimers, as those of Al and Ga do strongly. Plane-wave PAW DFT, with no zero-point terms. Learned potentials proposed the structures, r²SCAN+rVV10 converged them, and any other method is a single point on those. RPBE has no dispersion term, so can put a state that dispersion binds, as it does a large adsorbed molecule, far too high. This sort missed our check against the temperatures at which chlorosilanes and TiCl₄ begin to etch fluoride powders, which tests only an order. Over 17 cases, the energy of an atom's whole removal from one flat face in r²SCAN+rVV10 put 28 of 38 like pairs (74%) in the measured order, where the mark was 75% and chance gives 50%. Those cases rest on seven slabs, and no other ligand or sort of surface was tested. With two or more ligands on the atom, one search alone can miss a far lower form. "], "members": [{"member": "1", "note": "[Ga with 1 NMe₂] → [vacancy] + GaF₂(NMe₂). In r²SCAN+rVV10 the vacancy can heal by 1.1 eV.", "r²SCAN+rVV10": 4.79, "HSE06-D3(BJ)": 4.18, "rev-vdW-DF2": 3.77, "RPBE": 1.67, "ωB97M-V": 4.61}, {"member": "2", "note": "[Ga with 2 NMe₂] → [vacancy] + GaF(NMe₂)₂. With 2 NMe₂, the Ga atom has moved 3.9 Å from its site, and is already partly removed. By a learned potential, the surface with 2 NMe₂ on its Ga atom and 2 F fewer is metastable by about 2.4 eV. In r²SCAN+rVV10 the vacancy can heal by 1.1 eV.", "r²SCAN+rVV10": 4.71, "HSE06-D3(BJ)": 4.2, "rev-vdW-DF2": 3.97, "RPBE": 1.64, "ωB97M-V": 4.63}, {"member": "3", "note": "[Ga with 3 NMe₂] → [vacancy] + Ga(NMe₂)₃. With 3 NMe₂, the Ga atom has moved 3.8 Å from its site, and is already partly removed. By a learned potential, the surface with 3 NMe₂ on its Ga atom and 3 F fewer is metastable by about 1.7 eV. In r²SCAN+rVV10 the vacancy can heal by 1.1 eV.", "r²SCAN+rVV10": 5.11, "HSE06-D3(BJ)": 4.58, "rev-vdW-DF2": 4.38, "RPBE": 1.44, "ωB97M-V": 5.09}], "agreement": {"margin": 0.03, "all methods but RPBE": {"on_each_member's_sign": {"agree": 3, "disagree": 0}, "on_each_pair's_order": {"agree": 2, "disagree": 1}}, "all methods": {"on_each_member's_sign": {"agree": 3, "disagree": 0}, "on_each_pair's_order": {"agree": 0, "disagree": 3}}, "HSE06-D3(BJ) against r²SCAN+rVV10": {"on_each_member's_sign": {"agree": 3, "disagree": 0}, "on_each_pair's_order": {"agree": 2, "disagree": 0, "too_close_to_tell": 1}, "mean_difference": -0.55, "mean_absolute_difference_as_percent_of_the_mean_size": 11.3, "mean_absolute_difference_in_changes_between_members_as_percent_of_their_mean_size": 25.0}, "rev-vdW-DF2 against r²SCAN+rVV10": {"on_each_member's_sign": {"agree": 3, "disagree": 0}, "on_each_pair's_order": {"agree": 2, "disagree": 1}, "mean_difference": -0.83, "mean_absolute_difference_as_percent_of_the_mean_size": 17.0, "mean_absolute_difference_in_changes_between_members_as_percent_of_their_mean_size": 72.5}, "ωB97M-V against r²SCAN+rVV10": {"on_each_member's_sign": {"agree": 3, "disagree": 0}, "on_each_pair's_order": {"agree": 2, "disagree": 0, "too_close_to_tell": 1}, "mean_difference": -0.0933, "mean_absolute_difference_as_percent_of_the_mean_size": 1.9, "mean_absolute_difference_in_changes_between_members_as_percent_of_their_mean_size": 40.0}, "RPBE against r²SCAN+rVV10": {"on_each_member's_sign": {"agree": 3, "disagree": 0}, "on_each_pair's_order": {"agree": 0, "disagree": 2, "too_close_to_tell": 1}, "mean_difference": -3.29, "mean_absolute_difference_as_percent_of_the_mean_size": 67.5, "mean_absolute_difference_in_changes_between_members_as_percent_of_their_mean_size": 150.0}}}, {"quantity": "the energy of the whole removal from this site, in eV", "methods_and_checks": ["A model of a step in thermal atomic layer etching. Materials and reagents are varied systematically, so this pair needn't be a known or workable etch. Each value is the energy of its equation's right side less the left, so a large positive one is a very unfavourable step. What isn't in square brackets is a gas. Each gas is the one written molecule, though some would condense or form dimers, as those of Al and Ga do strongly. Plane-wave PAW DFT, with no zero-point terms. Learned potentials proposed the structures, r²SCAN+rVV10 converged them, and any other method is a single point on those. RPBE has no dispersion term, so can put a state that dispersion binds, as it does a large adsorbed molecule, far too high. This sort missed our check against the temperatures at which chlorosilanes and TiCl₄ begin to etch fluoride powders, which tests only an order. Over 17 cases, the energy of an atom's whole removal from one flat face in r²SCAN+rVV10 put 28 of 38 like pairs (74%) in the measured order, where the mark was 75% and chance gives 50%. Those cases rest on seven slabs, and no other ligand or sort of surface was tested. With two or more ligands on the atom, one search alone can miss a far lower form. "], "members": [{"member": "1", "note": "[surface] + HNMe₂ → [vacancy] + GaF₂(NMe₂) + HF. In r²SCAN+rVV10 the vacancy can heal by 1.1 eV.", "r²SCAN+rVV10": 4.99, "HSE06-D3(BJ)": 4.42, "rev-vdW-DF2": 3.92, "RPBE": 2.6, "ωB97M-V": 4.76}, {"member": "2", "note": "[surface] + 2 HNMe₂ → [vacancy] + GaF(NMe₂)₂ + 2 HF. In r²SCAN+rVV10 the vacancy can heal by 1.1 eV.", "r²SCAN+rVV10": 5.53, "HSE06-D3(BJ)": 4.91, "rev-vdW-DF2": 4.41, "RPBE": 3.26, "ωB97M-V": 5.27}, {"member": "3", "note": "[surface] + 3 HNMe₂ → [vacancy] + Ga(NMe₂)₃ + 3 HF. In r²SCAN+rVV10 the vacancy can heal by 1.1 eV.", "r²SCAN+rVV10": 6.27, "HSE06-D3(BJ)": 5.59, "rev-vdW-DF2": 5.11, "RPBE": 4.17, "ωB97M-V": 5.96}], "agreement": {"margin": 0.03, "all methods but RPBE": {"on_each_member's_sign": {"agree": 3, "disagree": 0}, "on_each_pair's_order": {"agree": 3, "disagree": 0}}, "all methods": {"on_each_member's_sign": {"agree": 3, "disagree": 0}, "on_each_pair's_order": {"agree": 3, "disagree": 0}}, "HSE06-D3(BJ) against r²SCAN+rVV10": {"on_each_member's_sign": {"agree": 3, "disagree": 0}, "on_each_pair's_order": {"agree": 3, "disagree": 0}, "mean_difference": -0.623, "mean_absolute_difference_as_percent_of_the_mean_size": 11.1, "mean_absolute_difference_in_changes_between_members_as_percent_of_their_mean_size": 8.6}, "rev-vdW-DF2 against r²SCAN+rVV10": {"on_each_member's_sign": {"agree": 3, "disagree": 0}, "on_each_pair's_order": {"agree": 3, "disagree": 0}, "mean_difference": -1.12, "mean_absolute_difference_as_percent_of_the_mean_size": 20.0, "mean_absolute_difference_in_changes_between_members_as_percent_of_their_mean_size": 7.0}, "ωB97M-V against r²SCAN+rVV10": {"on_each_member's_sign": {"agree": 3, "disagree": 0}, "on_each_pair's_order": {"agree": 3, "disagree": 0}, "mean_difference": -0.267, "mean_absolute_difference_as_percent_of_the_mean_size": 4.8, "mean_absolute_difference_in_changes_between_members_as_percent_of_their_mean_size": 6.2}, "RPBE against r²SCAN+rVV10": {"on_each_member's_sign": {"agree": 3, "disagree": 0}, "on_each_pair's_order": {"agree": 3, "disagree": 0}, "mean_difference": -2.25, "mean_absolute_difference_as_percent_of_the_mean_size": 40.3, "mean_absolute_difference_in_changes_between_members_as_percent_of_their_mean_size": 22.7}}}, {"quantity": "the energy of the whole removal from the bulk crystal, in eV", "methods_and_checks": ["A model of a step in thermal atomic layer etching. Materials and reagents are varied systematically, so this pair needn't be a known or workable etch. Each value is the energy of its equation's right side less the left, so a large positive one is a very unfavourable step. What isn't in square brackets is a gas. Each gas is the one written molecule, though some would condense or form dimers, as those of Al and Ga do strongly. Plane-wave PAW DFT, with no zero-point terms. Learned potentials proposed the structures, r²SCAN+rVV10 converged them, and any other method is a single point on those. RPBE has no dispersion term, so can put a state that dispersion binds, as it does a large adsorbed molecule, far too high. This sort missed our check against the temperatures at which chlorosilanes and TiCl₄ begin to etch fluoride powders, which tests only an order. Over 17 cases, the energy of an atom's whole removal from one flat face in r²SCAN+rVV10 put 28 of 38 like pairs (74%) in the measured order, where the mark was 75% and chance gives 50%. Those cases rest on seven slabs, and no other ligand or sort of surface was tested. With two or more ligands on the atom, one search alone can miss a far lower form. "], "members": [{"member": "1", "note": "[Ga's share of the crystal] + HNMe₂ → GaF₂(NMe₂) + HF.", "r²SCAN+rVV10": 3.16, "HSE06-D3(BJ)": 2.72, "rev-vdW-DF2": 2.4, "RPBE": 1.46, "ωB97M-V": 2.96}, {"member": "2", "note": "[Ga's share of the crystal] + 2 HNMe₂ → GaF(NMe₂)₂ + 2 HF.", "r²SCAN+rVV10": 3.7, "HSE06-D3(BJ)": 3.2, "rev-vdW-DF2": 2.9, "RPBE": 2.12, "ωB97M-V": 3.47}, {"member": "3", "note": "[Ga's share of the crystal] + 3 HNMe₂ → Ga(NMe₂)₃ + 3 HF.", "r²SCAN+rVV10": 4.43, "HSE06-D3(BJ)": 3.89, "rev-vdW-DF2": 3.59, "RPBE": 3.03, "ωB97M-V": 4.17}], "agreement": {"margin": 0.03, "all methods but RPBE": {"on_each_member's_sign": {"agree": 3, "disagree": 0}, "on_each_pair's_order": {"agree": 3, "disagree": 0}}, "all methods": {"on_each_member's_sign": {"agree": 3, "disagree": 0}, "on_each_pair's_order": {"agree": 3, "disagree": 0}}, "HSE06-D3(BJ) against r²SCAN+rVV10": {"on_each_member's_sign": {"agree": 3, "disagree": 0}, "on_each_pair's_order": {"agree": 3, "disagree": 0}, "mean_difference": -0.493, "mean_absolute_difference_as_percent_of_the_mean_size": 13.1, "mean_absolute_difference_in_changes_between_members_as_percent_of_their_mean_size": 7.9}, "rev-vdW-DF2 against r²SCAN+rVV10": {"on_each_member's_sign": {"agree": 3, "disagree": 0}, "on_each_pair's_order": {"agree": 3, "disagree": 0}, "mean_difference": -0.8, "mean_absolute_difference_as_percent_of_the_mean_size": 21.3, "mean_absolute_difference_in_changes_between_members_as_percent_of_their_mean_size": 6.3}, "ωB97M-V against r²SCAN+rVV10": {"on_each_member's_sign": {"agree": 3, "disagree": 0}, "on_each_pair's_order": {"agree": 3, "disagree": 0}, "mean_difference": -0.23, "mean_absolute_difference_as_percent_of_the_mean_size": 6.1, "mean_absolute_difference_in_changes_between_members_as_percent_of_their_mean_size": 4.7}, "RPBE against r²SCAN+rVV10": {"on_each_member's_sign": {"agree": 3, "disagree": 0}, "on_each_pair's_order": {"agree": 3, "disagree": 0}, "mean_difference": -1.56, "mean_absolute_difference_as_percent_of_the_mean_size": 41.5, "mean_absolute_difference_in_changes_between_members_as_percent_of_their_mean_size": 23.6}}}, {"quantity": "the energy to take up the last ligand from another reagent, in eV", "methods_and_checks": ["A model of a step in thermal atomic layer etching. Materials and reagents are varied systematically, so this pair needn't be a known or workable etch. Each value is the energy of its equation's right side less the left, so a large positive one is a very unfavourable step. What isn't in square brackets is a gas. Each gas is the one written molecule, though some would condense or form dimers, as those of Al and Ga do strongly. Plane-wave PAW DFT, with no zero-point terms. Learned potentials proposed the structures, r²SCAN+rVV10 converged them, and any other method is a single point on those. RPBE has no dispersion term, so can put a state that dispersion binds, as it does a large adsorbed molecule, far too high. This sort missed our check against the temperatures at which chlorosilanes and TiCl₄ begin to etch fluoride powders, which tests only an order. Over 17 cases, the energy of an atom's whole removal from one flat face in r²SCAN+rVV10 put 28 of 38 like pairs (74%) in the measured order, where the mark was 75% and chance gives 50%. Those cases rest on seven slabs, and no other ligand or sort of surface was tested. With two or more ligands on the atom, one search alone can miss a far lower form. "], "members": [{"member": "1", "note": "[surface] + Ga(NMe₂)₃ → [Ga with 1 NMe₂] + GaF(NMe₂)₂.", "r²SCAN+rVV10": -0.54, "HSE06-D3(BJ)": -0.44, "rev-vdW-DF2": -0.54, "RPBE": 0.02, "ωB97M-V": -0.55}, {"member": "2", "note": "[Ga with 1 NMe₂] + Ga(NMe₂)₃ → [Ga with 2 NMe₂] + GaF(NMe₂)₂. With 2 NMe₂, the Ga atom has moved 3.9 Å from its site, and is already partly removed. By a learned potential, the surface with 2 NMe₂ on its Ga atom and 2 F fewer is metastable by about 2.4 eV.", "r²SCAN+rVV10": -0.12, "HSE06-D3(BJ)": -0.22, "rev-vdW-DF2": -0.4, "RPBE": -0.23, "ωB97M-V": -0.21}, {"member": "3", "note": "[Ga with 2 NMe₂] + Ga(NMe₂)₃ → [Ga with 3 NMe₂] + GaF(NMe₂)₂. With 2 NMe₂, the Ga atom has moved 3.9 Å from its site, and is already partly removed. With 3 NMe₂, the Ga atom has moved 3.8 Å from its site, and is already partly removed. By a learned potential, the surface with 2 NMe₂ on its Ga atom and 2 F fewer is metastable by about 2.4 eV.", "r²SCAN+rVV10": -0.4, "HSE06-D3(BJ)": -0.39, "rev-vdW-DF2": -0.41, "RPBE": 0.2, "ωB97M-V": -0.47}], "agreement": {"margin": 0.03, "all methods but RPBE": {"on_each_member's_sign": {"agree": 3, "disagree": 0}, "on_each_pair's_order": {"agree": 2, "disagree": 0, "too_close_to_tell": 1}}, "all methods": {"on_each_member's_sign": {"agree": 1, "disagree": 1, "too_close_to_tell": 1}, "on_each_pair's_order": {"agree": 1, "disagree": 2}}, "HSE06-D3(BJ) against r²SCAN+rVV10": {"on_each_member's_sign": {"agree": 3, "disagree": 0}, "on_each_pair's_order": {"agree": 3, "disagree": 0}, "mean_difference": 0.00333, "mean_absolute_difference_as_percent_of_the_mean_size": 19.8, "mean_absolute_difference_in_changes_between_members_as_percent_of_their_mean_size": 47.6}, "rev-vdW-DF2 against r²SCAN+rVV10": {"on_each_member's_sign": {"agree": 3, "disagree": 0}, "on_each_pair's_order": {"agree": 2, "disagree": 0, "too_close_to_tell": 1}, "mean_difference": -0.0967, "mean_absolute_difference_as_percent_of_the_mean_size": 27.4, "mean_absolute_difference_in_changes_between_members_as_percent_of_their_mean_size": 66.7}, "ωB97M-V against r²SCAN+rVV10": {"on_each_member's_sign": {"agree": 3, "disagree": 0}, "on_each_pair's_order": {"agree": 3, "disagree": 0}, "mean_difference": -0.0567, "mean_absolute_difference_as_percent_of_the_mean_size": 16.0, "mean_absolute_difference_in_changes_between_members_as_percent_of_their_mean_size": 19.0}, "RPBE against r²SCAN+rVV10": {"on_each_member's_sign": {"agree": 1, "disagree": 1, "too_close_to_tell": 1}, "on_each_pair's_order": {"agree": 1, "disagree": 2}, "mean_difference": 0.35, "mean_absolute_difference_as_percent_of_the_mean_size": 119.8, "mean_absolute_difference_in_changes_between_members_as_percent_of_their_mean_size": 169.0}}}, {"quantity": "the energy of the whole removal from this site by that reagent, in eV", "methods_and_checks": ["A model of a step in thermal atomic layer etching. Materials and reagents are varied systematically, so this pair needn't be a known or workable etch. Each value is the energy of its equation's right side less the left, so a large positive one is a very unfavourable step. What isn't in square brackets is a gas. Each gas is the one written molecule, though some would condense or form dimers, as those of Al and Ga do strongly. Plane-wave PAW DFT, with no zero-point terms. Learned potentials proposed the structures, r²SCAN+rVV10 converged them, and any other method is a single point on those. RPBE has no dispersion term, so can put a state that dispersion binds, as it does a large adsorbed molecule, far too high. This sort missed our check against the temperatures at which chlorosilanes and TiCl₄ begin to etch fluoride powders, which tests only an order. Over 17 cases, the energy of an atom's whole removal from one flat face in r²SCAN+rVV10 put 28 of 38 like pairs (74%) in the measured order, where the mark was 75% and chance gives 50%. Those cases rest on seven slabs, and no other ligand or sort of surface was tested. With two or more ligands on the atom, one search alone can miss a far lower form. "], "members": [{"member": "1", "note": "[surface] + Ga(NMe₂)₃ → [vacancy] + GaF₂(NMe₂) + GaF(NMe₂)₂. In r²SCAN+rVV10 the vacancy can heal by 1.1 eV.", "r²SCAN+rVV10": 4.26, "HSE06-D3(BJ)": 3.74, "rev-vdW-DF2": 3.23, "RPBE": 1.69, "ωB97M-V": 4.06}, {"member": "2", "note": "[surface] + 2 Ga(NMe₂)₃ → [vacancy] + 3 GaF(NMe₂)₂. In r²SCAN+rVV10 the vacancy can heal by 1.1 eV.", "r²SCAN+rVV10": 4.06, "HSE06-D3(BJ)": 3.54, "rev-vdW-DF2": 3.03, "RPBE": 1.44, "ωB97M-V": 3.87}, {"member": "3", "note": "[surface] + 2 Ga(NMe₂)₃ → [vacancy] + 3 GaF(NMe₂)₂. In r²SCAN+rVV10 the vacancy can heal by 1.1 eV.", "r²SCAN+rVV10": 4.06, "HSE06-D3(BJ)": 3.54, "rev-vdW-DF2": 3.03, "RPBE": 1.44, "ωB97M-V": 3.87}], "agreement": {"margin": 0.03, "all methods but RPBE": {"on_each_member's_sign": {"agree": 3, "disagree": 0}, "on_each_pair's_order": {"agree": 2, "disagree": 0, "too_close_to_tell": 1}}, "all methods": {"on_each_member's_sign": {"agree": 3, "disagree": 0}, "on_each_pair's_order": {"agree": 2, "disagree": 0, "too_close_to_tell": 1}}, "HSE06-D3(BJ) against r²SCAN+rVV10": {"on_each_member's_sign": {"agree": 3, "disagree": 0}, "on_each_pair's_order": {"agree": 2, "disagree": 0, "too_close_to_tell": 1}, "mean_difference": -0.52, "mean_absolute_difference_as_percent_of_the_mean_size": 12.6, "mean_absolute_difference_in_changes_between_members_as_percent_of_their_mean_size": 0.0}, "rev-vdW-DF2 against r²SCAN+rVV10": {"on_each_member's_sign": {"agree": 3, "disagree": 0}, "on_each_pair's_order": {"agree": 2, "disagree": 0, "too_close_to_tell": 1}, "mean_difference": -1.03, "mean_absolute_difference_as_percent_of_the_mean_size": 25.0, "mean_absolute_difference_in_changes_between_members_as_percent_of_their_mean_size": 0.0}, "ωB97M-V against r²SCAN+rVV10": {"on_each_member's_sign": {"agree": 3, "disagree": 0}, "on_each_pair's_order": {"agree": 2, "disagree": 0, "too_close_to_tell": 1}, "mean_difference": -0.193, "mean_absolute_difference_as_percent_of_the_mean_size": 4.7, "mean_absolute_difference_in_changes_between_members_as_percent_of_their_mean_size": 5.0}, "RPBE against r²SCAN+rVV10": {"on_each_member's_sign": {"agree": 3, "disagree": 0}, "on_each_pair's_order": {"agree": 2, "disagree": 0, "too_close_to_tell": 1}, "mean_difference": -2.6, "mean_absolute_difference_as_percent_of_the_mean_size": 63.1, "mean_absolute_difference_in_changes_between_members_as_percent_of_their_mean_size": 25.0}}}]}